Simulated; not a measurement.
{"material": "amorphous Si₀.₆Ta₀.₄O₁.₈₉N₀.₂₁ on 4H-SiC", "family": "amorphous insulators on GaN and silicon carbide", "design": {"channel": "4H-SiC", "host": "Si", "guest": "Ta", "share": 0.4, "nitrogen": 0.1}, "what": "one cell of amorphous Si₀.₆Ta₀.₄O₁.₈₉N₀.₂₁", "formula": "Ta14N8O65Si21", "method": "Quenched from the melt with the learned potential PET-MAD, which also gave the vibrations, and relaxed with its cell in r²SCAN (our DFT code). The gap with vibrations is from one snapshot, so its difference from the gap at rest is noisy. A gap is at Γ. It passes over one filled level for every 20 anions, and up to as many empty ones that are spread over fewer than ten atoms. The optical permittivity is from r²SCAN in VASP.", "check_against_measurements": {"summary": "Barriers for holes were compared with 18 photoemission values from three groups, mostly of simple oxides on GaN. A change of insulator within one group's values was 0.63 eV off, against 1.03 eV for predicting no change, but among the metal oxides alone it was hardly better than predicting no change. Barriers for electrons failed the same check (1.6 eV off, no better than no change), and oxynitrides, the interface's own dipole and the other properties are unchecked.", "properties": {"barrier for holes": {"bar": "missed, with an error in a change of 0.63 eV, where 0.5 was allowed and predicting no change gives 1.03", "least_change_taken_as_resolved": "0.65 eV"}}, "failed": {"barrier for electrons": "an error in a change of 1.63 eV, against a bar of 0.50 and 1.60 for predicting no change"}}, "known_limit": "Against 12 measured cases on GaN and SiC, ten of this method's conduction edges were within about 0.8 eV, as often high as low. MgO's was about 3 eV too low, and that of an oxide of Al and Ti 1.5 eV too high. So a change in the barrier for electrons between insulators was no better than predicting none.", "caveats": ["By our own rule, a cell is partly crystallised if its cations' strongest Bragg peak is over half a perfect crystal's. Glassy ones have 0.15 to 0.4 of it, and some lie between.", "The hybrid's gaps of these glasses can miss those of real films by about 2 eV either way. Silica's is 9.9 eV against a measured 8.9 (Afanas'ev and Stesmans, 2000), and MgO's barriers on GaN are 2.3 eV for holes and 0.1 for electrons, against a measured 1.2 and 2.8 (Supardan and colleagues, 2019)."], "quench_ps": 14.1, "partly_crystallised": false, "density_g_cm3": 4.279, "optical_permittivity_zz": 2.89, "gap_ev": {"r2scan": 3.786, "hse06": 4.807, "dielectric_dependent_pbe0": 6.442, "dielectric_dependent_pbe0_with_vibrations": 6.15}, "cations": {"Si": {"anions_around": 4.0, "median_bond_angstrom": 1.624}, "Ta": {"anions_around": 5.429, "median_bond_angstrom": 1.951}}, "largest_force_left_ev_angstrom": 0.038, "structure_from_learned_potential": {"lattice_angstrom": [[11.822, 0.0, 0.0], [0.0, 11.822, 0.0], [0.0, 0.0, 11.822]], "sites_fractional": [["Si", 0.7668, 0.1935, 0.9458], ["O", 0.5911, 0.5679, 0.5622], ["O", 0.0437, 0.2084, 0.1721], ["Si", 0.1067, 0.0476, 0.8995], ["O", 0.498, 0.9338, 0.2354], ["O", 0.8353, 0.5723, 0.2788], ["O", 0.4815, 0.3076, 0.0444], ["O", 0.092, 0.2676, 0.6371], ["O", 0.7611, 0.8006, 0.1639], ["O", 0.1112, 0.0481, 0.0341], ["N", 0.5394, 0.9441, 0.997], ["O", 0.9912, 0.9053, 0.5784], ["O", 0.8809, 0.4735, 0.603], ["O", 0.8261, 0.8659, 0.8027], ["Ta", 0.8438, 0.9796, 0.5383], ["Si", 0.1808, 0.3702, 0.6663], ["Ta", 0.1701, 0.5574, 0.1584], ["O", 0.1067, 0.1781, 0.853], ["Si", 0.6277, 0.5844, 0.6942], ["Ta", 0.5975, 0.5285, 0.4063], ["O", 0.9388, 0.0216, 0.1755], ["Si", 0.0653, 0.073, 0.1592], ["Si", 0.9718, 0.2951, 0.0922], ["O", 0.3116, 0.588, 0.8282], ["O", 0.3493, 0.1894, 0.9172], ["O", 0.1835, 0.565, 0.9995], ["O", 0.0151, 0.5583, 0.155], ["Ta", 0.024, 0.31, 0.8657], ["N", 0.72, 0.297, 0.624], ["O", 0.9112, 0.3192, 0.7546], ["O", 0.3139, 0.8511, 0.2721], ["O", 0.3583, 0.478, 0.1459], ["Si", 0.4145, 0.4233, 0.0249], ["Si", 0.8687, 0.9962, 0.8064], ["O", 0.5328, 0.127, 0.8545], ["Ta", 0.4974, 0.145, 0.0047], ["O", 0.3884, 0.3051, 0.2867], ["N", 0.9, 0.2465, 0.9783], ["O", 0.1896, 0.4417, 0.5464], ["Ta", 0.8696, 0.5331, 0.4506], ["Si", 0.722, 0.8174, 0.7276], ["O", 0.5696, 0.7251, 0.1268], ["Si", 0.3575, 0.4375, 0.2826], ["Si", 0.6524, 0.335, 0.7454], ["Ta", 0.049, 0.1847, 0.5005], ["Ta", 0.3989, 0.2071, 0.7722], ["O", 0.5192, 0.3087, 0.734], ["Si", 0.1389, 0.4259, 0.4168], ["N", 0.6702, 0.1721, 0.0528], ["O", 0.2177, 0.8929, 0.6537], ["Ta", 0.3455, 0.0054, 0.2381], ["Ta", 0.8578, 0.9005, 0.2436], ["Si", 0.2274, 0.4958, 0.8857], ["O", 0.4823, 0.5258, 0.9638], ["Si", 0.1234, 0.9272, 0.5591], ["O", 0.5531, 0.2451, 0.4329], ["O", 0.0649, 0.3684, 0.0173], ["O", 0.7915, 0.5651, 0.0801], ["O", 0.7467, 0.2119, 0.2934], ["O", 0.7354, 0.8811, 0.6064], ["O", 0.9969, 0.8197, 0.2497], ["O", 0.4024, 0.8981, 0.7934], ["O", 0.7072, 0.2804, 0.8576], ["O", 0.5121, 0.6197, 0.7558], ["N", 0.1337, 0.4292, 0.7954], ["O", 0.6093, 0.8498, 0.7966], ["O", 0.8193, 0.8989, 0.391], ["O", 0.4556, 0.7417, 0.9275], ["O", 0.3007, 0.3131, 0.6978], ["O", 0.1487, 0.0617, 0.5359], ["Ta", 0.1533, 0.8458, 0.2911], ["O", 0.7401, 0.0978, 0.4939], ["O", 0.7131, 0.0046, 0.1976], ["O", 0.869, 0.0565, 0.6827], ["O", 0.3454, 0.0792, 0.6925], ["O", 0.2161, 0.985, 0.8537], ["O", 0.7896, 0.0703, 0.8885], ["O", 0.8974, 0.3783, 0.1717], ["O", 0.1197, 0.2866, 0.4013], ["O", 0.0213, 0.4926, 0.4047], ["O", 0.6046, 0.4998, 0.2248], ["O", 0.6722, 0.471, 0.7551], ["O", 0.384, 0.1025, 0.3591], ["O", 0.3738, 0.0737, 0.1007], ["O", 0.9955, 0.9863, 0.8555], ["O", 0.8594, 0.6737, 0.487], ["Si", 0.4399, 0.6192, 0.8697], ["Si", 0.8856, 0.514, 0.1658], ["O", 0.9022, 0.2725, 0.5189], ["N", 0.7243, 0.4288, 0.4239], ["O", 0.1542, 0.8496, 0.447], ["N", 0.166, 0.005, 0.242], ["Si", 0.6824, 0.1443, 0.1935], ["O", 0.6506, 0.6674, 0.3496], ["Si", 0.8565, 0.3431, 0.6312], ["Si", 0.2943, 0.9613, 0.7448], ["Ta", 0.6823, 0.6277, 0.1906], ["Si", 0.4709, 0.2066, 0.3305], ["N", 0.2174, 0.468, 0.3012], ["O", 0.4382, 0.4991, 0.3733], ["O", 0.7218, 0.682, 0.7099], ["O", 0.5464, 0.1587, 0.2259], ["Si", 0.5025, 0.8629, 0.8796], ["O", 0.3063, 0.3997, 0.9447], ["O", 0.1861, 0.7009, 0.2071], ["Ta", 0.6008, 0.8843, 0.1317], ["Ta", 0.7139, 0.2524, 0.457], ["O", 0.9526, 0.0774, 0.4391]]}, "structure_after_r2scan": {"lattice_angstrom": [[11.947, -0.066, -0.329], [-0.066, 11.855, 0.031], [-0.329, 0.031, 11.722]], "sites_fractional": [["Si", 0.7688, 0.1959, 0.9492], ["O", 0.5947, 0.5687, 0.5566], ["O", 0.0487, 0.204, 0.1816], ["Si", 0.102, 0.052, 0.8991], ["O", 0.4976, 0.9238, 0.2287], ["O", 0.8392, 0.5712, 0.2777], ["O", 0.4823, 0.3146, 0.055], ["O", 0.0908, 0.2689, 0.6369], ["O", 0.7638, 0.7978, 0.1615], ["O", 0.1084, 0.0539, 0.0343], ["N", 0.5495, 0.9358, 0.9931], ["O", 0.9878, 0.9125, 0.5821], ["O", 0.8896, 0.4717, 0.6055], ["O", 0.8129, 0.8696, 0.8083], ["Ta", 0.8392, 0.9796, 0.5366], ["Si", 0.1783, 0.3723, 0.6705], ["Ta", 0.1665, 0.5558, 0.1549], ["O", 0.0994, 0.1832, 0.8546], ["Si", 0.6237, 0.5806, 0.6927], ["Ta", 0.6018, 0.5261, 0.4011], ["O", 0.9415, 0.0188, 0.1731], ["Si", 0.0673, 0.0697, 0.1606], ["Si", 0.9785, 0.2957, 0.1028], ["O", 0.3104, 0.5905, 0.8286], ["O", 0.3525, 0.1995, 0.9187], ["O", 0.1803, 0.5704, 0.9959], ["O", 0.0124, 0.5634, 0.1487], ["Ta", 0.0243, 0.3152, 0.8752], ["N", 0.7231, 0.2958, 0.6221], ["O", 0.913, 0.316, 0.7585], ["O", 0.3167, 0.848, 0.2932], ["O", 0.3562, 0.4801, 0.1491], ["Si", 0.4133, 0.4282, 0.0315], ["Si", 0.8624, 0.9977, 0.8103], ["O", 0.5298, 0.1312, 0.8639], ["Ta", 0.4941, 0.1553, 0.0136], ["O", 0.385, 0.2989, 0.2779], ["N", 0.9022, 0.2529, 0.9846], ["O", 0.1899, 0.4432, 0.5498], ["Ta", 0.8747, 0.5335, 0.4518], ["Si", 0.7119, 0.8212, 0.723], ["O", 0.5729, 0.7202, 0.1205], ["Si", 0.3544, 0.4318, 0.2836], ["Si", 0.6546, 0.3328, 0.7393], ["Ta", 0.044, 0.1883, 0.4988], ["Ta", 0.4013, 0.2106, 0.7729], ["O", 0.5225, 0.3026, 0.722], ["Si", 0.1379, 0.4287, 0.4171], ["N", 0.6735, 0.1771, 0.0531], ["O", 0.2106, 0.8974, 0.659], ["Ta", 0.3515, 0.995, 0.2364], ["Ta", 0.863, 0.8975, 0.2425], ["Si", 0.2263, 0.5013, 0.8866], ["O", 0.4826, 0.5261, 0.9677], ["Si", 0.1175, 0.9321, 0.5594], ["O", 0.5587, 0.2484, 0.4225], ["O", 0.0723, 0.3695, 0.0322], ["O", 0.788, 0.5555, 0.0777], ["O", 0.7515, 0.2134, 0.2929], ["O", 0.7338, 0.8759, 0.5989], ["O", 0.9988, 0.8166, 0.2498], ["O", 0.3921, 0.9028, 0.8051], ["O", 0.7089, 0.2789, 0.8552], ["O", 0.5048, 0.5971, 0.7481], ["N", 0.1308, 0.4314, 0.7968], ["O", 0.5963, 0.8631, 0.7733], ["O", 0.8252, 0.8942, 0.3895], ["O", 0.4731, 0.7366, 0.9111], ["O", 0.2995, 0.3198, 0.7065], ["O", 0.1439, 0.0657, 0.5331], ["Ta", 0.157, 0.8408, 0.2948], ["O", 0.7341, 0.0954, 0.4883], ["O", 0.7148, 0.0039, 0.1996], ["O", 0.8581, 0.0548, 0.6842], ["O", 0.3398, 0.0835, 0.6955], ["O", 0.2118, 0.9965, 0.8556], ["O", 0.7934, 0.0726, 0.8954], ["O", 0.9086, 0.3787, 0.1819], ["O", 0.1098, 0.2915, 0.4007], ["O", 0.0247, 0.5005, 0.4047], ["O", 0.6029, 0.4962, 0.22], ["O", 0.6761, 0.4684, 0.7512], ["O", 0.3954, 0.0967, 0.3531], ["O", 0.3774, 0.0669, 0.0974], ["O", 0.9922, 0.9854, 0.854], ["O", 0.8616, 0.6718, 0.4912], ["Si", 0.4429, 0.6133, 0.8639], ["Si", 0.8878, 0.5128, 0.1665], ["O", 0.8976, 0.2726, 0.519], ["N", 0.7287, 0.4297, 0.4223], ["O", 0.1454, 0.8522, 0.4507], ["N", 0.1707, 0.9965, 0.2386], ["Si", 0.6866, 0.1427, 0.1925], ["O", 0.6575, 0.6626, 0.3438], ["Si", 0.858, 0.3429, 0.6324], ["Si", 0.2878, 0.9683, 0.7509], ["Ta", 0.6839, 0.6212, 0.1852], ["Si", 0.4739, 0.2047, 0.3204], ["N", 0.2174, 0.4642, 0.3024], ["O", 0.4429, 0.4891, 0.3738], ["O", 0.7086, 0.6852, 0.7196], ["O", 0.5495, 0.1582, 0.2172], ["Si", 0.5065, 0.8635, 0.8713], ["O", 0.3036, 0.4045, 0.9489], ["O", 0.1867, 0.6982, 0.2069], ["Ta", 0.6049, 0.8787, 0.1316], ["Ta", 0.718, 0.2521, 0.4537], ["O", 0.9426, 0.0816, 0.4395]]}, "run_times": ["r²SCAN and HSE06 on the channel's crystal in our DFT code (8 atoms): 8 s on 16 vCPUs (Intel Xeon).", "melt, quench and vibrations of the glass with PET-MAD, 6 runs (108 atoms): 1,920 to 2,164 s each on 4 vCPUs (AMD EPYC).", "r²SCAN relaxation of the glass in our DFT code, 6 runs (108 atoms): 183 to 544 s each on 16 vCPUs (AMD EPYC, Intel Xeon).", "levels of the glass in our DFT code, once with HSE06 and twice with dielectric-dependent PBE0, 6 runs (108 atoms): 189 to 518 s each on 16 vCPUs (AMD EPYC, Intel Xeon).", "melt and quench of the insulator on the channel with PET-MAD, 10 runs (288 atoms): 819 to 2,105 s each on 16 vCPUs (AMD EPYC, Intel Xeon).", "r²SCAN relaxation of the stack in our DFT code, 10 runs (384 atoms): 202 to 443 s each on 16 vCPUs (AMD EPYC, Intel Xeon)."]}